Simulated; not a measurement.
{"formula": "CsAgCeBr5", "space_group": "C2/c", "property": "magnetic ground state among collinear orders", "method": {"name": "r²SCAN+U (U = 1 eV on Ce)", "program": "dft", "known_error": "On oxides and halides of Ce and uranium we have tested it on only two measured magnets, which are too few to give its error."}, "notes": ["The moments are spins alone, and a site's is that within a sphere whose radius is about 0.4 of its atom's shortest bond.", "The electrons with a U may settle in several states, and this is the lowest that a search found in this cell. The moment on Ce is the spin alone, without the orbital moment, which opposes the spin and is usually larger.", "In our tests on UO₂, CeO₂ and CeF₃, the gap in r²SCAN+U was about 1 to 3 eV too narrow (against the measured gaps in Chen and Kaltsoyannis, J. Phys. Chem. C 126, 11426, 2022; Lukens et al., Chemical Science, 2023; and Itoh et al., Journal of Luminescence, 2009)."], "caution": "Some of these results are doubtful; see the notes after them.", "values": {"magnetic_order": "antiferromagnetic", "kind_of_order_is_decided_in_this_method": false, "net_moment_μB_per_formula_unit": 0.0, "site_moments_μB": {"Ce": [1.01, -1.01]}, "list_of_orders": [{"order": "spins opposed in all of the Ce–Ce pairs at 5.50 Å and all at 8.10 Å", "energy_meV_per_magnetic_atom": -0.2}, {"order": "spins opposed in half of the Ce–Ce pairs at 5.50 Å and all at 8.10 Å", "energy_meV_per_magnetic_atom": -0.1}, {"order": "the ground state's order (spins opposed in all of the Ce–Ce pairs at 5.50 Å and none at 8.10 Å)", "energy_meV_per_magnetic_atom": -0.1}, {"order": "spins opposed in half of the Ce–Ce pairs at 5.50 Å and none at 8.10 Å", "energy_meV_per_magnetic_atom": 0.0}, {"order": "parallel spins", "energy_meV_per_magnetic_atom": 0}]}, "structure": {"cell": {"a": 9.612, "b": 13.051, "c": 10.996, "beta": 110.59}, "sites": [["Cs", "4e", 0, 0.353, 0.25], ["Ag", "4e", 0, 0.6888, 0.25], ["Ce", "4a", 0, 0, 0], ["Br", "4e", 0, 0.0764, 0.25], ["Br", "8f", 0.1099, 0.2037, 0.5955], ["Br", "8f", 0.1954, 0.4289, 0.9408]], "relaxed_in": "r²SCAN+U (U = 1 eV on Ce)", "starting_structure": "a calculated one from the Alexandria database"}, "ground_state": {"method": "r²SCAN+U", "program": "dft", "energy_above_hull_meV_per_atom": 44}, "notes_on_the_results": {"notes": ["By their coarse meshes of k-points, the list's energies can be several meV off.", "The lowest orders that were compared lie within 1 meV per magnetic atom of each other, so in this method the crystal would order only below about 10 K, if at all, unless other pairs of spins couple more strongly.", "The magnetic order is undecided, since the lowest states are too close to rank with confidence. One of them has a net moment of 1.0 μB per formula unit, and the values are for another. Spins are opposed in all of the Ce–Ce pairs at 5.50 Å. The spins form alternating (001) layers, 5.1 Å apart. The pairs that Br bridges at over 140° are Ce–Br–Ce at 5.50 Å (140°), all opposed.", "This is the lowest state found from eight collinear starts. The list's distances and energies, per Ce, are from rougher runs with fewer k-points, on the structure relaxed from parallel spins. With the full k-points, and relaxed only where that promised a gain, this state lies 0.2 meV per Ce below parallel spins. Relaxing this order promised next to no gain, so its structure is the one to which the parallel start relaxed. The order that is lowest in the list has no final run to set against this one, so the pattern of the opposed spins is in doubt. The gap depends on the order: in r²SCAN+U and on the same k-points, another state, with a net moment of 1.0 μB per formula unit, has a gap that is 0.05 eV narrower. The list leaves out further states, from 0.0 up."]}}